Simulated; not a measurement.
{"formula": "In2Se", "space_group": "Pnnm", "property": "surface energy and work function", "of": {"face": "(1 0 0)", "termination": "In, with Se at 1.79 Å and In at 2.21 Å beneath it as cut"}, "method": {"name": "r²SCAN+rVV10 on a slab", "program": "dft", "known_error": "In our r²SCAN tests, work functions were 0.2 eV too low on average and up to 0.7 (37 faces of 16 crystals), and five elements' mean surface energies within 21% of measurement; compounds' are untested."}, "notes": ["The surface stress is rough: in our test on one face of a metal, it went from 0.8 to 1.9 N/m with the mesh and the thickness.", "The cut isn't flat, but goes round some atoms.", "The cut breaks 13.6 In–Se (2.88 to 3.13 Å) and 6.8 In–In (3.31 Å) bonds per nm², besides 3.4 In–In (3.48 Å) contacts, for the two new faces together.", "The slab is bare and stoichiometric. A learned potential (PET-OMat) chose its cut and starting positions, from which r²SCAN+rVV10 relaxed it, with its middle held. A reconstruction may have been missed, and no other thickness was tried."], "caution": "Some of these results are doubtful; see the notes after them.", "values": {"surface_energy_J_per_m2": 0.4, "work_function_eV": 4.28, "tensile_surface_stress_averaged_over_directions_N_per_m": 0.7, "outer_atoms_move_out_from_slab_middle_A": {"In": -0.85}}, "structure": {"cell": {"a": 11.355, "b": 15.185, "c": 3.867}, "sites": [["In", "4g", 0.0886, 0.1136, 0], ["In", "4g", 0.1845, 0.4791, 0], ["In", "4g", 0.2573, 0.7481, 0], ["In", "4g", 0.3943, 0.1291, 0], ["Se", "4g", 0.0687, 0.3192, 0], ["Se", "4g", 0.1576, 0.9176, 0]], "relaxed_in": "r²SCAN+rVV10", "starting_structure": "a calculated one from the Materials Project", "slab": {"atoms": 24, "thickness_A": 11.4, "surface_cell": {"a": 3.87, "b": 15.18, "gamma": 90.0}}}, "ground_state": {"method": "r²SCAN+rVV10", "program": "dft", "energy_above_hull_meV_per_atom": 124, "magnetic_order": "none"}, "notes_on_the_results": {"notes": ["Relaxing forms new In–In bonds of 3.12 Å in place of severed ones.", "It moves In atoms by up to 1.8 Å, so the values are of a face that has rearranged, and may no longer end as it was cut.", "Another cut of this face, which the learned potential puts about as low or lower, wasn't calculated to the end or failed a check.", "The remaining notes are on the crystal's structure and ground state.", "Another structure of this formula, one from Alexandria in space group P-3m1, lies 75 meV per atom below the crystal."]}, "run_times": {"this_property": ["The learned potential PET-OMat, first guess at the structure, which DFT may not use (24 atoms): 17 s on 4 vCPUs (AMD EPYC).", "The learned potential PET-OMat, screening and relaxations of candidate slabs, 4 runs: from 99 s (at most 112 atoms, 1 face) to 9.3 min (at most 112 atoms, 12 faces) on 16 vCPUs (AMD EPYC), summing to 19 min.", "r²SCAN+rVV10 relaxation in a fixed cell, 6 runs (cell with vacuum): from 42 s (24 atoms, 30 k-points, 5 steps) to 4.0 min (48 atoms, 20 k-points, 11 steps) on 16 vCPUs (AMD EPYC), summing to 13 min.", "r²SCAN+rVV10 single point, 9 runs: from 38 s (24 atoms, 70 k-points, cell with vacuum) to 88 s (48 atoms, 42 k-points, cell with vacuum) on 16 vCPUs (AMD EPYC), summing to 9.1 min.", "Together these used 11 vCPU-hours.", "These runs were for 6 cuts of its faces together."]}}